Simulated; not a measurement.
{"formula": "ZnIn2Te4", "space_group": "I-4", "property": "surface energy and band edges", "of": {"face": "(1 0 3)", "terminations": ["half a plane of In, with Te at 0.23 Å beneath it as cut", "half a plane of In, with Te at 0.30 Å beneath it as cut"]}, "method": {"name": "r²SCAN+rVV10 on a slab, with HSE06 for the band edges that are marked so", "program": "dft", "known_error": "We haven't tested such a face's values against measurement."}, "notes": ["The cut leaves half of one plane on each side, and a face that ends in a whole plane can have very different values.", "The cut breaks 4.4 In–Te (2.81 Å) and 1.5 Zn–Te (2.66 Å) bonds per nm², for the two new faces together.", "The slab's two sides differ, so its energy and stress are their means, and any pair of numbers is in the order of the terminations.", "The slab is bare and stoichiometric. A learned potential (PET-OMat) chose its cut and starting positions, from which r²SCAN+rVV10 relaxed it, with its middle held. A reconstruction may have been missed.", "The remaining notes are on the crystal's structure and ground state.", "The gap in r²SCAN+rVV10 is typically 20 to 30% too narrow, by our tests.", "With spin–orbit coupling a gap in r²SCAN+rVV10 is usually too narrow, so it needn't be nearer the real one than the gap without."], "caution": "Some of these results are doubtful; see the notes after them.", "structure": {"cell": {"a": 6.157, "c": 12.335}, "sites": [["Zn", "2a", 0, 0, 0], ["In", "2b", 0, 0, 0.5], ["In", "2c", 0, 0.5, 0.25], ["Te", "8g", 0.2134, 0.2648, 0.8676]], "relaxed_in": "r²SCAN+rVV10", "starting_structure": "a calculated one from the Materials Project", "slab": {"atoms": 84, "thickness_A": 20.5, "surface_cell": {"a": 11.52, "b": 12.31, "gamma": 74.5}}}, "values": {"mean_surface_energy_J_per_m2": 0.57, "ionisation_energy_eV": null, "electron_affinity_eV": null, "mean_tensile_surface_stress_averaged_over_directions_N_per_m": 0.2, "outer_atoms_move_out_from_slab_middle_A": [{"In": -0.5}, {"In": -0.48}]}, "ground_state": {"method": "r²SCAN+rVV10", "program": "dft", "energy_above_hull_meV_per_atom": 0, "magnetic_order": "none"}, "notes_on_the_results": {"notes": ["Once relaxed, the slab seems to have an electric field inside, which tilts its levels from one face to the other. So its levels are unreliable, and aren't given as values.", "Relaxing forms new Te–Te bonds of 2.80 Å.", "It moves In atoms by up to 1.5 Å, so the values are of a face that has rearranged, and may no longer end as it was cut.", "The slab has a gap of at most 0.3 eV, because its faces have states of their own or charge passes between them. Moments or a larger reconstruction could widen the gap and lower the energy.", "The values leave out spin–orbit coupling, which takes the crystal's gap from 1.37 to 1.10 eV, and can move both band edges.", "Another cut of this face, which the learned potential puts about as low or lower, wasn't calculated to the end or failed a check."]}, "run_times": {"this_property": ["The learned potential PET-OMat, first guess at the structure, which DFT may not use (7 atoms): 10 s on 4 vCPUs (AMD EPYC).", "The learned potential PET-OMat, screening and relaxations of candidate slabs, 5 runs (at most 128 atoms): from 51 s (1 face) to 4.1 min (14 faces) on 16 vCPUs, summing to 9.1 min.", "r²SCAN+rVV10 single point, 27 runs: from 11 s (14 atoms, 32 k-points) to 7.9 min (84 atoms, 25 k-points, cell with vacuum) on 16 vCPUs, summing to 42 min.", "r²SCAN+rVV10 single point, 9 runs: from 4 s (7 atoms, 64 k-points) to 1.7 min (7 atoms, 960 k-points) on 4 vCPUs, summing to 5.0 min.", "r²SCAN+rVV10 relaxation in a fixed cell, 6 runs (cell with vacuum): from 31 s (28 atoms, 6 k-points, 5 steps) to 4.0 min (84 atoms, 4 k-points, 8 steps) on 16 vCPUs (AMD EPYC), summing to 10 min.", "r²SCAN+rVV10 single point with band energies, 3 runs (cell with vacuum): from 1.8 min (42 atoms, 8 k-points, bands at 14 k-points) to 6.7 min (84 atoms, 9 k-points, bands at 14 k-points) on 16 vCPUs (AMD EPYC), summing to 12 min.", "r²SCAN+rVV10 single point with band energies, 2 runs (7 atoms, bands at 1 k-point): 10 s (32 k-points) and 11 s (75 k-points) on 4 vCPUs (AMD EPYC).", "HSE06 single point with band energies (7 atoms, 75 k-points, bands at 3 k-points): 22 s on 16 vCPUs (AMD EPYC 9R45).", "HSE06 single point, 2 runs (cell with vacuum): 4.5 min (28 atoms, 2 k-points) and 55 min (42 atoms, 4 k-points) on 16 vCPUs (AMD EPYC).", "HSE06 single point (56 atoms, 4 k-points, cell with vacuum): 2.4 h on 32 vCPUs (Intel Xeon).", "Together these used 112 vCPU-hours.", "These runs were for 7 cuts of its faces together."]}}